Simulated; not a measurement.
{"formula": "Y3In5", "space_group": "Cmcm", "property": "phonon-limited electrical resistivity", "method": {"name": "Harmonic phonons and their coupling to the electrons by linear response in r²SCAN, without spin–orbit coupling, and then the Boltzmann equation, whose result our own script scales to the converged plasma energy", "program": "dft", "known_error": "In our tests it gave 0.35 to 1.6 times the measured resistivities of 37 compounds, and typically 0.85 times."}, "notes": ["The mesh of phonons stands for a supercell 13 Å wide. The electrons' smearing of 0.4 eV, with which the phonons were calculated, can hide a weak charge-density wave. For the sums over the Fermi surface, the phonons and their coupling were interpolated onto a much denser mesh.", "The resistivity that is given without an axis is the inverse of the conductivity's mean over directions, the mean free path is a mean too, and the plasma energy a root mean square.", "In our tests on 20 superconductors, λ in r²SCAN was typically 1.5 times the value inferred from experiment."], "caution": "Some of these results are doubtful; see the notes after them.", "structure": {"cell": {"a": 9.879, "b": 8.059, "c": 10.364}, "sites": [["Y", "4c", 0, 0.1259, 0.25], ["Y", "8e", 0.2969, 0, 0], ["In", "4c", 0, 0.5097, 0.25], ["In", "8f", 0, 0.1904, 0.5467], ["In", "8g", 0.2156, 0.7918, 0.25]], "relaxed_in": "r²SCAN", "starting_structure": "a calculated one from the Materials Project"}, "values": {"resistivity_300K_microohm_cm": 44, "resistivity_by_axis_300K_microohm_cm": {"a": 39, "b": 60, "c": 40}, "resistivity_rise_300K_percent_per_K": 0.35, "resistivity_77K_microohm_cm": 8.9, "resistivity_of_8nm_wire_along_best_of_three_axes_300K_microohm_cm": 64, "current_weighted_mean_free_path_300K_nm": 5.8, "drude_lifetime_300K_fs": 11, "electronic_thermal_conductivity_by_wiedemann_franz_300K_W_per_m_K": 16, "plasma_energy_eV": 3.2, "plasma_energy_by_axis_eV": {"a": 3.5, "b": 2.8, "c": 3.3}, "root_mean_square_fermi_speed_1e6_m_per_s": 0.47, "states_of_both_spins_at_fermi_level_per_eV_per_atom": 0.45, "electron_phonon_coupling_lambda": 0.38, "transport_electron_phonon_coupling": 0.38, "phonon_energy_below_which_half_of_the_transport_coupling_lies_meV": 11, "phonon_energy_below_which_half_of_the_resistivity_at_77K_lies_meV": 9.6}, "ground_state": {"method": "r²SCAN", "program": "dft", "energy_above_hull_meV_per_atom": 0, "magnetic_order": "none"}, "notes_on_the_results": {"notes": ["The density of states is averaged over much less than 0.1 eV, and a mean over that range differs from it.", "In μΩ cm, the resistivity is 1207 times the transport coupling, λ_tr, over the square of the plasma energy in eV, times 0.98 for how fully 300 K excites the phonons, and times 1.00 for the rest: the current favours the states that scatter least, and the bands change within kT of the Fermi level. The rise with temperature and the value at 77 K are by Ziman's formula, which at 77 K lay 10 to 80% above the full Boltzmann equation in our tests.", "The wire is a square one along a, the best of three directions at right angles, whose walls scatter every electron diffusely. Wires in other directions may differ: in our two tests on cubic metals, they gave up to 7% more in NiAl, and about twice as much in ReO₃.", "The mean free path isn't scaled to the converged plasma energy, and its convergence with the mesh for the Fermi surface wasn't checked. With an eighth of the points on the mesh for the Fermi surface, the resistivity comes out within 1%, and the wire's differs by under 1%. The full mesh's density of states is within 3% of the converged one. The phonons' own mesh wasn't refined. At q = (0, 0, 0.5), q = (0.5, 0.5, 0) and q = (1, 0, 0.5) in the reciprocal axes of the cell that is given, where a distortion would double the primitive cell, the phonons are merely interpolated, so an instability there could be missed."]}, "run_times": {"this_property": ["r²SCAN single point (16 atoms, 32 k-points): 10 s on 4 vCPUs (AMD EPYC).", "r²SCAN single point (16 atoms, 216 k-points): 13 s on 16 vCPUs (AMD EPYC).", "r²SCAN relaxation (16 atoms, 96 k-points, 4 steps): 11 s on 16 vCPUs (AMD EPYC).", "r²SCAN DFPT electron–phonon coupling with its ground state, Boltzmann resistivity and Eliashberg equations (16 atoms, 108 k-points, 4-point q-mesh, 2,048-point fine k- and q-mesh): 1.8 h on 60 vCPUs (Intel Xeon).", "Together these used 106 vCPU-hours."]}}